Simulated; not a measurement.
{"title": "On bare NiO(100), NbCl₅ converts the oxide: one Ni atom leaves with Cl ligands, and the rest of the reagent stays", "sort": "conversion", "process": "A model of a step in thermal atomic layer etching. Materials and reagents are varied systematically, so this pair needn't be a known or workable etch.", "surface": "bare NiO(100). The reacting atom is one of the top Ni atoms, chosen for its low coordination. It starts with 5 O as neighbours.", "notation": "Each energy is that of its equation's right side less the left, so it's negative where energy is released. What isn't in square brackets is a gas.", "series": [{"series": "On oxides, NbCl₅ converts the oxide: a metal atom leaves with Cl ligands, and the rest of the reagent stays", "what_changes": "the surface", "here": "bare NiO(100)"}, {"series": "On the (100) face of a rock-salt oxide, NbCl₅ converts the oxide: a metal atom leaves with Cl ligands, and the rest of the reagent stays", "what_changes": "the compound", "here": "NiO"}, {"series": "On bare NiO(100), a reagent converts the oxide: one Ni atom leaves with Cl ligands, and the rest of the reagent stays", "what_changes": "the reagent", "here": "NbCl₅"}], "method": {"slab": "The slab was cut from the crystal, at r²SCAN+rVV10's lattice, as a stoichiometric and nonpolar one whose ending the learned potential PET-MAD chose. Both its sides were relaxed in r²SCAN+rVV10 before its lowest atoms were held. Its ions start in high spin, in an antiferromagnetic order. The searches for lower electronic states keep that order, and no Hubbard U is used. For this record DFT relaxed all but the 64 held atoms of the slab's 160 (Ni₈₀O₈₀), in a periodic cell of 11.75 by 12.08 Å at 76° (1.38 nm²) that is 27.5 Å high.", "dft": "Plane-wave PAW DFT in our DFT code, with a cutoff of 570 eV (around which the plane waves fade out), the Γ point alone, Gaussian smearing of 0.02 eV and a dipole correction. Each gas is one molecule in a box, at the same cutoff. Structures were converged on r²SCAN+rVV10's own forces, to 0.03 eV/Å unless a doubt says otherwise, by our optimiser, in which a learned potential only chooses the next point. Each energy is then a single point with a search for lower electronic states, magnetic ones included. The values in HSE06-D3(BJ), rev-vdW-DF2, RPBE and ωB97M-V are such single points on r²SCAN+rVV10's structures, and not those methods' own minima or saddles. RPBE has no dispersion term, so can put a state that dispersion binds, as it does a large adsorbed molecule, far too high.", "search": "Each changed surface was searched with the potential PET-MAD-S 1.6, learned from r²SCAN without spin, with D3(BJ) added, in 576 relaxations from random starts, short hot dynamics, ligands placed anew and hops of anions. That potential was shown Mg in place of Ni. The lowest forms were then annealed and ranked again by a second learned potential, for further starts. Only forms in which every ligand is whole and bonded to some metal atom or the new centre, and no other metal atom has moved by over 1.6 Å, were counted. Those counts include a deeper search, from new starts and with more moves of anions, for the surface with 1 Nb in place of its Ni atom, and 3 Cl adsorbed. Molecules' shapes and spins were searched with the learned potential OrbMol-v2. DFT relaxed the lowest one or few of each, and its own lowest is given. A lower form may exist."}, "known_errors": ["This sort of step hasn't been checked against measurements on surfaces.", "A search with twice the effort and another seed led DFT to a form of one of the changed surfaces over 0.1 eV lower in 11 of 46 repeated cases (by up to 1.33 eV). Those repeats were made without any deeper search. On halides, slabs with 1.5 to 2.1 times the atoms changed 12 cases' energies by 0.076 eV on average (2.1% of their mean size), and by at most 0.22. VASP, on the same structures and where it found the same total moments, changed 26 cases' energies by 0.035 eV on average (1.3% of their mean size), and by at most 0.18. A finer k-mesh changed 24 cases' energies by 0.007 eV on average (0.2% of their mean size), and by at most 0.08.", "With two or more ligands on the atom, one search alone can miss a far lower form. ", "Molecules and crystals passed our check of the changes between like cases, against measured or tabulated enthalpies, which include the vibrations that these energies lack. r²SCAN+rVV10's mean errors, with their shares of the enthalpies' mean size, were 0.17 eV (5%) for 19 sublimations of halides, 0.10 eV (9%) for 13 gaseous dimers and adducts, 0.31 eV (33%) for 9 gas reactions that each exchange two to four F for Cl (half of it from InF₃ alone) and 0.33 eV (35%) for 4 reactions that form gaseous acetylacetonates. In the first two groups its values mostly lie above the enthalpies. On r²SCAN+rVV10's structures the four shares were 4, 8, 50 and 52% in HSE06-D3(BJ); 11, 10, 39 and 46% in rev-vdW-DF2; 43, 42, 41 and 53% in RPBE; 4, 5, 35 and 24% in ωB97M-V.", "Energies are electronic ones, extrapolated to no smearing, with no zero-point, thermal or entropy terms and no spin–orbit coupling. They hold for this slab and coverage, and the slab's size wasn't varied for this case.", "These are differences between minima. No barrier was calculated, nor any decomposition of the ligands, and each gas is the one written molecule, though some would condense or form larger ones.", "A conversion counts from the free reagent and the bare surface, so it includes the binding of all that stays. The merely adsorbed reagent may lie far lower, so a negative value doesn't show that the oxide is etched."], "values": [{"quantity": "energy of the conversion", "definition": "[the starting surface] + NbCl₅ → [the surface with 1 Nb in place of its Ni atom, and 3 Cl adsorbed] + NiCl₂", "eV": {"r²SCAN+rVV10": -1.7, "HSE06-D3(BJ)": -2.09, "rev-vdW-DF2": -2.3, "RPBE": -1.56}, "agreement": "The 3 methods with dispersion agree on the sign, and span 0.60 eV, or 35% of r²SCAN+rVV10's value. RPBE, without dispersion, has the same sign as r²SCAN+rVV10."}], "notes": ["HSE06-D3(BJ)'s values are less sure, since the program warned of the starting surface and the surface with 1 Nb in place of its Ni atom, and 3 Cl adsorbed (dispersion reference change).", "D3's coefficients for Ni switch near these structures, by a step of about 0.08 eV for each such atom, so HSE06-D3(BJ)'s values, and any that build on them, are less sure."], "states": {"about": "All of these are r²SCAN+rVV10's, unless a key names another method. An atom's number is its place in the cell, and a bonded neighbour is any atom within about 1.3 times the sum of the covalent radii. Atoms' moments are Hirshfeld's. A slab's gap and edges are those of the whole thin slab at its k-points, surface states and underside included, so they aren't the material's own. Where a molecule has no bound empty level, its LUMO is a state of its box. The dipole is the whole cell's, and is positive where its positive end is on top. Numbers differ from state to state. Positions are those of the reacting atom, its ligands and their bonded neighbours, or of the atoms around a vacancy, with the vacuum along +z.", "each": [{"state": "the starting surface", "formula": "Ni₈₀O₈₀", "bonded_neighbours_Å": {"Ni76": "O123 2.05, O131 2.07, O142 2.07, O139 2.08, O138 2.08"}, "bonds_that_tie_it_to_the_surface_Å": {"Ni76": [2.05, 2.07, 2.07, 2.08, 2.08]}, "bader_charges_e": {"Ni76": 1.24}, "moments_muB": {"cell": 0.0, "Ni76": -1.6, "sizes on the other Ni": "1.55 to 1.60"}, "gap_eV": {"r²SCAN+rVV10": 1.92, "HSE06-D3(BJ)": 3.71}, "band_edges_from_the_vacuum_eV": {"r²SCAN+rVV10": {"highest_filled": -4.81, "lowest_empty": -2.89}, "HSE06-D3(BJ)": {"highest_filled": -5.58, "lowest_empty": -1.87}}, "dipole_e_Å": 0.0, "positions_Å": "Ni76 4.41 7.27 14.25; O123 4.41 7.30 12.20; O131 2.94 5.81 14.26; O138 2.94 8.74 14.26; O139 5.88 8.74 14.26; O142 5.88 5.81 14.26"}, {"state": "NbCl₅", "formula": "NbCl₅", "bonded_neighbours_Å": {"Nb1": "Cl6 2.27, Cl4 2.27, Cl5 2.27, Cl2 2.32, Cl3 2.32"}, "bader_charges_e": {"Nb1": 2.41, "Cl6": -0.47}}, {"state": "the surface with 1 Nb in place of its Ni atom, and 3 Cl adsorbed", "formula": "NbNi₇₉O₈₀Cl₃", "other_starts_relaxed_by_dft_lie_higher_by_eV": [0.18, 0.18, 0.3], "bonded_neighbours_Å": {"Nb160": "O130 1.90, O137 1.91, O141 2.09, O138 2.09, O122 2.24, Cl162 2.30"}, "bonds_that_tie_it_to_the_surface_Å": {"Nb160": [1.9, 1.91, 2.09, 2.09, 2.24]}, "ligands'_bonds_to_metal_atoms_Å": ["Cl: Cl161–Ni53 2.38, Cl161–Ni66 2.35", "Cl: Cl162–Nb160 2.30", "Cl: Cl163–Ni66 2.36, Cl163–Ni78 2.37"], "bader_charges_e": {"Nb160": 2.73, "Cl161": -0.62, "Cl162": -0.55, "Cl163": -0.62, "sum over the ligands": -1.79}, "moments_muB": {"cell": 2.0, "Nb160": 0.06, "sizes on the other Ni": "1.54 to 1.63"}, "gap_eV": {"r²SCAN+rVV10": 0.9, "HSE06-D3(BJ)": 3.01}, "band_edges_from_the_vacuum_eV": {"r²SCAN+rVV10": {"highest_filled": -5.99, "lowest_empty": -5.09}, "HSE06-D3(BJ)": {"highest_filled": -6.85, "lowest_empty": -3.85}}, "dipole_e_Å": -0.92, "positions_Å": "Ni53 1.42 4.44 14.42; Ni66 0.81 7.29 15.34; Ni78 1.42 10.14 14.42; O122 4.43 7.29 12.27; O130 3.13 5.85 14.24; O137 3.12 8.72 14.24; O138 5.87 8.70 14.24; O141 5.87 5.87 14.24; Nb160 4.35 7.28 14.51; Cl161 1.36 5.39 16.60; Cl162 4.55 7.28 16.81; Cl163 1.36 9.20 16.60"}, {"state": "NiCl₂", "formula": "NiCl₂", "bonded_neighbours_Å": {"Ni1": "Cl3 2.04, Cl2 2.04"}, "bader_charges_e": {"Ni1": 0.99, "Cl2": -0.49, "Cl3": -0.49}, "moments_muB": {"molecule": 2.0, "Ni1": 1.55, "Cl2": 0.22, "Cl3": 0.22}, "homo_lumo_gap_eV": {"r²SCAN+rVV10": 2.19, "HSE06-D3(BJ)": 4.02}, "positions_Å": "Ni1 8.01 8.00 8.50; Cl2 8.16 7.54 6.52; Cl3 7.86 8.46 10.48"}]}, "run_times": ["r²SCAN+rVV10 relaxation in our DFT code, with the learned potential PET-MAD choosing the steps, 5 runs (160 to 163 atoms): 346 to 4,718 s each on 16 vCPUs (AMD EPYC, Intel Xeon).", "r²SCAN+rVV10 single point in our DFT code, with a search for lower electronic states, 5 runs (160 to 163 atoms): 182 to 1,794 s each on 16 vCPUs (AMD EPYC, Intel Xeon).", "search for low forms with the learned potential PET-MAD and D3(BJ), 4 runs (161 to 163 atoms): 1,898 to 4,302 s each on 16 vCPUs (AMD EPYC).", "search for low forms with the learned potential PET-MAD and D3(BJ) (160 atoms): 2,071 s on 32 vCPUs (AMD EPYC).", "rev-vdW-DF2 single point in our DFT code, with a search for lower electronic states, 2 runs (160 to 163 atoms): 80 to 248 s each on 16 vCPUs (AMD EPYC).", "RPBE single point in our DFT code, with a search for lower electronic states, 2 runs (160 to 163 atoms): 66 to 358 s each on 16 vCPUs (AMD EPYC).", "HSE06-D3(BJ) single point in our DFT code, with a search for lower electronic states (160 atoms): 31 s on one H200.", "ωB97M-V single point in our DFT code, with a search for lower electronic states (160 atoms): 80 s on one H200.", "search for a molecule's low forms with the learned potential OrbMol-v2, 2 runs (3 to 6 atoms): 17 to 24 s each on 8 vCPUs (AMD EPYC).", "r²SCAN+rVV10 relaxation of a molecule in our DFT code, with the learned potential OrbMol-v2 choosing the steps, 2 runs (3 to 6 atoms): 29 to 90 s each on 16 vCPUs (AMD EPYC).", "r²SCAN+rVV10 single point of a molecule in our DFT code, with a search for lower electronic states, 2 runs (3 to 6 atoms): 67 to 88 s each on 8 vCPUs (AMD EPYC).", "rev-vdW-DF2 single point of a molecule in our DFT code, with a search for lower electronic states, 2 runs (3 to 6 atoms): 49 to 54 s each on 8 vCPUs (AMD EPYC).", "RPBE single point of a molecule in our DFT code, with a search for lower electronic states, 2 runs (3 to 6 atoms): 21 to 25 s each on 8 vCPUs (AMD EPYC).", "HSE06-D3(BJ) single point of a molecule in our DFT code, with a search for lower electronic states, 2 runs (3 to 6 atoms): 12 to 13 s each on one H200.", "ωB97M-V single point of a molecule in our DFT code, with a search for lower electronic states, 2 runs (3 to 6 atoms): 22 s each on one H200.", "anneals by molecular dynamics, and relaxations with a learned potential, and not DFT (163 atoms): 138 s on one shared H100.", "HSE06-D3(BJ) single point in our DFT code, with a search for lower electronic states (163 atoms): 80 s on one H100."]}